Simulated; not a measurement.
{"formula": "SrMg11Au", "space_group": "C2/m", "property": "optical response and colour of a metal", "method": {"name": "r²SCAN", "program": "dft", "known_error": "In our tests on 21 metals, its reflectance near 633 nm missed the measured one by 4 percentage points in the median, but by 19 to 28 in copper, TiN and AuAl₂, and in an earlier test by 38 in VN."}, "notes": ["The spectrum is that of independent particles, without local fields or spin–orbit coupling. The free electrons' damping isn't calculated, but taken as 0.1 eV. The transitions between bands are smeared by 0.1 eV, and their lifetimes, which would smooth peaks and dips, are left out.", "A reflectance is a flat surface's at normal incidence, and the colour is that of its mirror reflection in daylight. They and ε are means over polarisations. The film is free-standing and has that mean ε, and the sunlight is AM1.5G. The sphere is far smaller than the wavelength, and a value for a range is a mean over photon energy.", "The lowest plasmon is taken as the first energy at which ε₁ rises through zero with an ε₂ under 2, or under 5 if that zero is sharp. The strongest peak of energy loss can lie far higher. Over 8 eV ε₁ often grazes zero, so the plasmon can be many eV wide, and another zero could have counted. Its energy hasn't been tested against measurement."], "values": {"unscreened_plasma_energy_of_free_electrons_eV": 4.85, "least_unscreened_plasma_energy_over_polarisations_eV": 4.63, "polarisation_of_plasmon_and_onset": "in the direction in which the crystal conducts best", "lowest_plasmon_eV": 10.39, "interband_onset_eV": null, "reflectance_percent": {"450 nm": 80, "550 nm": 80, "633 nm": 79, "650 nm": 79}, "permittivity_at_633_nm": {"ε1": -21, "ε2": 16}, "interband_ε2": {"0.5 eV": 138, "0.75 eV": 69, "1 eV": 44, "1.25 eV": 34, "1.5 eV": 26, "2 eV": 15, "3 eV": 4.9, "5 eV": 1.3}, "plasmonic_quality_−ε1/ε2_at_633_nm": 1.4, "colour_CIELAB": {"L*": 92, "a*": 0, "b*": 0, "C*": 0}, "sunlight_absorbed_by_an_opaque_piece_percent": 19, "daylight_through_a_10_nm_film_percent": 25, "width_of_hyperbolic_range_eV": 0.0, "absorption_of_a_small_sphere_in_water_um2_per_um3": {"400 to 700 nm": 11, "700 to 1350 nm": 2.5}, "mean_interband_ε2_from_800_to_2500_nm": 55}, "structure": {"cell": {"a": 5.771, "b": 14.554, "c": 7.779, "beta": 110.43}, "sites": [["Sr", "2a", 0, 0, 0], ["Mg", "2c", 0, 0, 0.5], ["Mg", "4e", 0.25, 0.25, 0], ["Mg", "8j", 0.1004, 0.3937, 0.2261], ["Mg", "8j", 0.1827, 0.1728, 0.3602], ["Au", "2d", 0, 0.5, 0.5]], "relaxed_in": "r²SCAN", "starting_structure": "a calculated one from the Alexandria database"}, "ground_state": {"method": "r²SCAN", "program": "dft", "energy_above_hull_meV_per_atom": 24, "magnetic_order": "none"}, "notes_on_the_results": {"notes": ["The free electrons' plasma energy is 4.85 eV (5.2 at 14° from a, 4.7 along b and 4.6 at 34° from c). The plasmon is given for light polarised in the direction in which the crystal conducts best. With the transitions between bands, the lowest plasmon lies at 10.39 eV, where that polarisation's ε₁ rises through zero and ε₂, with the free electrons' part, is 0.28.", "For light polarised in the direction in which the crystal conducts best, the ε₂ of the transitions between bands is already over 1 at 0.3 eV, the lowest energy that is looked at, so no onset is given. A clear window, in which it stays under 1 just above the plasmon, is looked for only where the plasmon lies under 5 eV.", "At 633 nm, depending on the polarisation, the reflectance runs from 78 to 80%, a contrast of 2 points.", "Between 0.5 and 5 eV, a small sphere of it in water absorbs with its most prominent peak at 4.92 eV, where its cross-section for each volume is 379 μm² per μm³ and ε is −3.4 + 1.3i for the polarisation that absorbs most. The sphere's plasmon needs ε₁ near −3.5 and a small ε₂."]}, "run_times": {"this_property": ["r²SCAN single point with independent-particle optics (13 atoms, 240 k-points, 91 empty bands, k·p interpolation between the k-points): 14 min on 16 vCPUs (AMD EPYC)."]}}